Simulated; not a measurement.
{"formula": "MnAl2Se2S2", "space_group": "C2", "property": "electric field gradients and quadrupole couplings", "method": {"name": "r²SCAN", "program": "dft", "known_error": "In our tests on 74 crystals, none a known magnet or with a U, 83 quadrupole couplings lay typically 10% from the measured ones, but small ones can be far off, and in four salts with nearly degenerate d orbitals Fe's Mössbauer splittings were mostly 1.6 to 3 times too large."}, "notes": ["The gradients are for atoms at rest. Vzz is the tensor's principal value of largest size. A coupling is the size of eQVzz/h, for the isotope's tabulated quadrupole moment Q (Stone, IAEA, INDC(NDS)-0833, 2021). A site's number counts its element's sites in the structure's order.", "The gradients are those of the magnetic state, whose order, uneven filling of the orbitals or slight distortion can give a site a gradient or an asymmetry that the structure's symmetry forbids. Where it makes a site's atoms differ, the largest is given. An NQR line leaves out the hyperfine field of that order, which would split it.", "The remaining notes are on the crystal's structure and ground state.", "r²SCAN can choose the wrong magnetic order, or give one to a crystal that really has none."], "caution": "The crystal's structure or ground state is in some doubt; see the notes after the results.", "structure": {"cell": {"a": 7.838, "b": 10.487, "c": 5.538, "beta": 133.85}, "sites": [["Mn", "2a", 0, 0, 0], ["Al", "2a", 0, 0.5057, 0], ["Al", "2b", 0, 0.2635, 0.5], ["Se", "4c", 0.2343, 0.6416, 0.4818], ["S", "4c", 0.2249, 0.3796, 0.9786]], "relaxed_in": "r²SCAN", "starting_structure": "a calculated one from the Open Quantum Materials Database"}, "values": {"sites": {"Mn": {"Vzz_1e21_V_per_m2": -2.26, "asymmetry": 0.77, "isotope": "55Mn", "quadrupole_coupling_size_MHz": 18.1, "highest_NQR_line_MHz": 4.96}, "Al1": {"Vzz_1e21_V_per_m2": 0.32, "asymmetry": 0.7, "Vzz_axis": "at 72° to its shortest bond (to S)", "isotope": "27Al", "quadrupole_coupling_size_MHz": 1.15, "highest_NQR_line_MHz": 0.319}, "Al2": {"Vzz_1e21_V_per_m2": -0.156, "asymmetry": 0.1, "Vzz_axis": "at 32° to its shortest bond (to S)", "isotope": "27Al", "quadrupole_coupling_size_MHz": 0.553, "highest_NQR_line_MHz": 0.166}, "Se": {"Vzz_1e21_V_per_m2": -13.5, "asymmetry": 0.69}, "S": {"Vzz_1e21_V_per_m2": -7.26, "asymmetry": 0.55, "isotope": "33S", "quadrupole_coupling_size_MHz": 12.2, "highest_NQR_line_MHz": 6.39}}}, "ground_state": {"method": "r²SCAN", "program": "dft", "energy_above_hull_meV_per_atom": 5, "magnetic_order": "antiferromagnetic"}, "notes_on_the_results": {"notes": ["By Löwdin's projections, Al1's p orbital along the axis of Vzz holds 0.55 electrons, and the two across it 0.54 each on average; Al2's p orbital along the axis of Vzz holds 0.53 electrons, and the two across it 0.56 each on average. These counts move charge from anions to cations, so they compare only between sites with like neighbours, and to about 0.03 electron. In our tests an imbalance of under 0.2 electron followed the gradient poorly.", "The remaining notes are on the crystal's structure and ground state.", "Without a U, the gap in r²SCAN of a compound with moments on an open d shell can be several times too narrow."]}, "run_times": {"this_property": ["r²SCAN single point with electric field gradients (14 atoms, 128 k-points, spin-polarised): 50 s on 16 vCPUs (AMD EPYC).", "r²SCAN single point (14 atoms, 128 k-points, spin-polarised): 65 s on 16 vCPUs (AMD EPYC).", "Together these used 31 vCPU-minutes."]}}